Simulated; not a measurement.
{"formula": "Ta4Ru5Zn", "space_group": "P4/mmm", "property": "Mössbauer parameters", "of": {"nucleus": "99Ru"}, "method": {"name": "r²SCAN", "program": "dft", "known_error": "In our tests its isomer shifts missed 11 measured ones by 0.06 mm/s on average, of a range of 1.9."}, "notes": ["The parameters are for atoms at rest. Velocities are for the γ ray of 89.4 keV. The coupling is eQVzz, for the excited level's tabulated quadrupole moment Q of +231 mb (Stone, IAEA, INDC(NDS)-0833, 2021). A site's number counts its element's sites in the structure's order.", "The hyperfine field rests on the calculated magnetic order, leaves out its orbital and dipolar parts, which can be as large, and isn't given as a value. In our tests on two oxides, with parallel spins, it was 0.9 and 2.9 times the measured one.", "The isomer shift is against Ru metal, from the density at the nucleus by a straight line that is fitted to the measured shifts of 11 sites. Four of those are complex ions, which we calculated in salts of our own choice. We haven't compared this nucleus's calculated couplings with measured ones.", "Spin–orbit coupling is left out, which can move the gradients at and beside Ta. In our tests it moved some heavy elements' by next to nothing, and Bi's in Bi₂Se₃ by over half.", "The gradients are those of the magnetic state, whose order, uneven filling of the orbitals or slight distortion can give a site a gradient or an asymmetry that the structure's symmetry forbids.", "The remaining notes are on the crystal's structure and ground state.", "The magnetic orders were compared without spin–orbit coupling, which is strong on Ru, and can change which is lowest."], "caution": "The crystal's structure or ground state is in some doubt; see the notes after the results.", "structure": {"cell": {"a": 3.16, "c": 15.322}, "sites": [["Ta", "2g", 0, 0, 0.1023], ["Ta", "2g", 0, 0, 0.3114], ["Ru", "1c", 0.5, 0.5, 0], ["Ru", "2h", 0.5, 0.5, 0.204], ["Ru", "2h", 0.5, 0.5, 0.402], ["Zn", "1b", 0, 0, 0.5]], "relaxed_in": "r²SCAN", "starting_structure": "a calculated one from the Open Quantum Materials Database"}, "values": {"sites": {"Ru1": {"isomer_shift_mm_per_s": 0.0, "quadrupole_coupling_mm_per_s": -0.01, "Vzz_1e21_V_per_m2": -0.066, "asymmetry": 0, "Vzz_axis": "along c", "contact_hyperfine_field_T": null}, "Ru2": {"isomer_shift_mm_per_s": -0.03, "quadrupole_coupling_mm_per_s": -0.22, "Vzz_1e21_V_per_m2": -2.78, "asymmetry": 0, "Vzz_axis": "along c (towards a neighbouring Ru)", "contact_hyperfine_field_T": null}, "Ru3": {"isomer_shift_mm_per_s": -0.25, "quadrupole_coupling_mm_per_s": -0.47, "Vzz_1e21_V_per_m2": -6.11, "asymmetry": 0, "Vzz_axis": "along c", "contact_hyperfine_field_T": null}}, "mean_isomer_shift_mm_per_s": -0.11}, "ground_state": {"method": "r²SCAN", "program": "dft", "energy_above_hull_meV_per_atom": 46, "magnetic_order": "ferromagnetic", "kind_of_order_is_decided_in_this_method": false}, "notes_on_the_results": {"notes": ["At Ru1 the calculation gives a contact hyperfine field of +7.1 T, counted as positive along the crystal's net spin moment.", "At Ru2 the calculation gives a contact hyperfine field of +1.2 T, counted as positive along the crystal's net spin moment.", "At Ru3 the calculation gives a contact hyperfine field of +0.4 T, counted as positive along the crystal's net spin moment.", "By Löwdin's projections, Ru1's d orbitals hold 7.33 electrons, and dxy + dx²−y² − (dxz + dyz)/2 − dz² is +0.02, with z along the axis of Vzz; Ru2's d orbitals hold 7.33 electrons, and dxy + dx²−y² − (dxz + dyz)/2 − dz² is +0.02, with z along the axis of Vzz; Ru3's d orbitals hold 7.52 electrons, and dxy + dx²−y² − (dxz + dyz)/2 − dz² is −0.07, with z along the axis of Vzz. These counts move charge from anions to cations, so they compare only between sites with like neighbours, and to about 0.03 electron. A positive imbalance makes Vzz more positive, but uneven p orbitals, which aren't counted, often outweigh it.", "The remaining notes are on the crystal's structure and ground state.", "The magnetic order is undecided, since the lowest states are too close to rank with confidence. DFT often gives a metal weak moments that the real one lacks, so this one's may not be real."]}, "run_times": {"this_property": ["r²SCAN single point with electric field gradients, 2 runs (10 atoms, spin-polarised): 29 s (1,176 k-points) and 68 s (2,592 k-points) on 16 vCPUs (AMD EPYC).", "r²SCAN single point (10 atoms, 576 k-points, spin-polarised): 75 s on 4 vCPUs (AMD EPYC).", "Together these used 31 vCPU-minutes."]}}